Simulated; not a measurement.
{"formula": "AgAl3As2Te2", "space_group": "P-4m2", "property": "point defect", "of": {"defect": "As vacancy"}, "method": {"name": "r²SCAN+rVV10 supercell at one k-point, searched from several starting structures in PBEsol, corrected for its size, and set against HSE06's band edges", "program": "VASP 6.6.1, with our DFT code for the band edges and the permittivity, and pydefect 0.10.1 for the correction", "known_error": "Seven anion vacancies' levels were 0.6 eV from measured ones on average; formation energies were 0.5 eV off for Schottky and Frenkel pairs, nearly all in halides, and a like calculation of neutral oxygen vacancies was 0.8 eV off."}, "notes": ["Charges from +3 to −1 were calculated, in a supercell of 64 atoms whose images lie 11.7 Å apart. There, at one mean-value k-point, away from Γ, VASP relaxed 13 defect structures with PBEsol, and then, with r²SCAN+rVV10, the best at each charge that the defect held. A relaxation stops, often at its first step in the second functional, once it is predicted to gain under 4 meV more in the first or 8 meV in the second, and that gain is counted. One that runs out of steps may have up to 50 meV left. The size correction (after Kumagai and Oba) uses a static permittivity of 9.8.", "Only the nearest neighbours are listed, so longer bonds may be left out.", "The remaining notes are on the crystal's structure and ground state.", "r²SCAN+rVV10 puts Cu's and Ag's filled d levels too high, so such a compound's gap is typically 0.6 to 1.1 eV too narrow, and can close."], "caution": "Some of these results are doubtful; see the notes after them.", "structure": {"cell": {"a": 4.123, "c": 12.369}, "sites": [["Ag", "1a", 0, 0, 0], ["Al", "1d", 0, 0, 0.5], ["Al", "2f", 0.5, 0.5, 0.2775], ["As", "2g", 0, 0.5, 0.3886], ["Te", "2g", 0, 0.5, 0.8522]], "relaxed_in": "r²SCAN+rVV10", "starting_structure": "a calculated one, made by putting other elements into a structure from the Materials Project or the Crystallography Open Database and relaxing it with the learned potential PET-OMat"}, "values": {"host_band_gap_eV": 1.53, "stable_charges": [1, -1], "further_charges_may_be_stable": true, "transition_levels": [{"charges": "+1/-1", "above_valence_band_eV": 0.42, "below_conduction_band_eV": 1.11}], "formation_energy_with_fermi_level_at_valence_band_top_eV": {"+1": 3.06, "0": 3.71, "-1": 3.9}, "formation_energy_with_fermi_level_in_mid_gap_eV": 3.14, "growth_for_these_energies": {"favours_the_defect": "most", "chemical_potentials_from_elements_at_0_K_eV": {"As": -0.73}, "in_equilibrium_with": ["the phases into which the crystal would decompose, in its place", "elemental Ag", "solid AlAs from the Materials Project", "solid AgAlTe₂ from the Materials Project", "solid Al₂Te₃ from the Materials Project"]}, "opposite_growth": {"chemical_potentials_from_elements_at_0_K_eV": {"As": 0.0}, "in_equilibrium_with": ["the phases into which the crystal would decompose, in its place", "elemental As"], "adds_to_formation_energy_eV": 0.73}, "capture_of_a_carrier": {"charge_before": 1, "captures": "electron", "zero_phonon_line_eV": 0.88, "relaxation_energy_eV": 0.43, "mean_phonon_energy_meV": 11, "huang_rhys_factor": 40.3, "classical_barrier_to_nonradiative_capture_eV": 0.12, "emission_peak_if_radiative_eV": 0.45, "emission_width_at_300_K_eV": 0.35}}, "ground_state": {"method": "r²SCAN+rVV10", "program": "our DFT code", "energy_above_hull_meV_per_atom": 32, "magnetic_order": "none"}, "notes_on_the_results": {"notes": ["Aligned by the mean electrostatic potential, HSE06's valence-band top lies 0.30 eV below r²SCAN+rVV10's, and its conduction-band bottom 0.13 eV above r²SCAN+rVV10's, whose gap is 1.10 eV with the supercell's settings. These values leave out spin–orbit coupling, which narrows the ground state's gap by 0.03 eV. Unless it is said below, a deep level stays put while those edges move, so its depth changes by that edge's shift.", "The level (+1/−1) takes more than one electron at once (negative U), and there the charge 0 lies 0.23 eV higher.", "At a charge of +1, one Al atom nearby moves 1.5 Å away from the site, and then has 1 As at 2.46 Å, 2 Te at 2.60 Å and 2 Ag at 2.85 to 2.95 Å. At a charge of −1, its 4 nearest Al (at first 2.48 Å away) move about 0.35 Å inwards.", "These energies put the crystal 32 meV per atom above its competing phases of other formulas, so it is taken as level with them, which narrows the chemical potentials' range or fixes them.", "At a charge of +1 the defect can capture an electron from the conduction-band bottom, which frees 0.88 eV. The atoms then move, by 6.2 amu^½ Å in mass-weighted distance, and give 0.43 eV to phonons, so the emission peaks at 0.45 eV. Of that relaxation, 0.03 eV is the correction for the cell's size, mostly for the ions' polarisation beyond it. The motion and its forces are only those within the cell. By the forces that set off that motion, the phonons' mean energy is 11 meV, and so the Huang–Rhys factor is 40. That makes the band 0.16 eV wide at half its height in the cold, and 0.35 eV at 300 K. The two states' parabolas cross 0.12 eV up, which is the classical barrier to capture without light. Any error in HSE06's gap passes into these energies. This capture is at the level (+1/0), 0.65 eV above the valence-band top and 0.88 eV below the conduction-band bottom. That isn't among the levels above, since the state at a charge of 0 misses being stable by 0.23 eV where it comes nearest. In that state, with one unpaired electron and 37% of the atoms' spin on two Al, one Al atom nearby moves 1.5 Å away from the site, and then has 1 As at 2.45 Å, 2 Te at 2.60 Å and 2 Ag at 2.90 to 2.94 Å, while one other Al atom moves 1.0 Å towards the site. Stiff modes rule the phonons' mean energy, so the Huang–Rhys factor is a lower bound. In our tests in GaN, this method's emission peaks were 0.15 to 0.9 eV too low.", "With the Fermi level at the valence-band top, Te on As's site and a distant vacancy of Te together cost 1.7 eV less, so there this vacancy may turn into such a pair."]}, "run_times": {"this_property": ["Our DFT code, r²SCAN single point, 2 runs (8 atoms): 10 s (50 k-points) and 10 s (243 k-points) on 4 vCPUs.", "Our DFT code, r²SCAN single point with band energies, 2 runs (8 atoms, 50 k-points): 9 s (bands at 10 k-points) and 12 s (bands at 42 k-points) on 4 vCPUs (AMD EPYC).", "Our DFT code, HSE06 single point with band energies (8 atoms, 147 k-points, bands at 3 k-points): 1.8 min on 16 vCPUs (AMD EPYC).", "Our DFT code, r²SCAN single point with band energies (8 atoms, 147 k-points, bands at 4 k-points): 8 s on 4 vCPUs (AMD EPYC).", "Our DFT code, r²SCAN DFPT Γ-point phonons, permittivity and Born charges with their ground state (8 atoms, 128 k-points, 432-point k-mesh for the density and further k-points of its own for the field's response): 54 s on 16 vCPUs (AMD EPYC).", "pydefect, finite-size charge corrections, 16 runs: 2 to 3 s each on 4 vCPUs, summing to 38 s.", "Its runs, timed or not, include those on the perfect crystal, and any on an element, but not those behind its hull of competing phases."]}}